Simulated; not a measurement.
{"formula": "La6NiIr3", "space_group": "P2_1/m", "property": "electric field gradients and quadrupole couplings", "method": {"name": "r²SCAN", "program": "our DFT code", "known_error": "These runs use's own PAW data, which differ from the ground state's."}, "notes": ["The gradients are for atoms at rest. Vzz is the tensor's principal value of largest size. A coupling is the size of eQVzz/h, for the isotope's tabulated quadrupole moment Q (Stone, IAEA, INDC(NDS)-0833, 2021). A site's number counts its element's sites in the structure's order.", "Spin–orbit coupling is left out, which can move the gradients at and beside Ir. In our tests it moved some heavy elements' by next to nothing, and Bi's in Bi₂Se₃ by over half."], "caution": "Some of these results are doubtful; see the notes after them.", "values": {"sites": {"La1": {"Vzz_1e21_V_per_m2": -1.63, "asymmetry": 0.57, "isotope": "139La", "quadrupole_coupling_size_MHz": 8.11, "highest_NQR_line_MHz": 1.68}, "La2": {"Vzz_1e21_V_per_m2": 3.89, "asymmetry": 0.5, "isotope": "139La", "quadrupole_coupling_size_MHz": 19.4, "highest_NQR_line_MHz": 4.05}, "La3": {"Vzz_1e21_V_per_m2": 6.65, "asymmetry": 0.36, "isotope": "139La", "quadrupole_coupling_size_MHz": 33.1, "highest_NQR_line_MHz": 7.0}, "La4": {"Vzz_1e21_V_per_m2": 8.42, "asymmetry": 0.28, "isotope": "139La", "quadrupole_coupling_size_MHz": 41.9, "highest_NQR_line_MHz": 8.91}, "La5": {"Vzz_1e21_V_per_m2": 5.82, "asymmetry": 0.4, "isotope": "139La", "quadrupole_coupling_size_MHz": 29.0, "highest_NQR_line_MHz": 6.11}, "La6": {"Vzz_1e21_V_per_m2": 8.64, "asymmetry": 0.05, "isotope": "139La", "quadrupole_coupling_size_MHz": 43.0, "highest_NQR_line_MHz": 9.22}, "Ir1": {"Vzz_1e21_V_per_m2": -9.31, "asymmetry": 0.39, "Vzz_axis": "along a", "isotope": "191Ir", "quadrupole_coupling_size_MHz": 184, "highest_NQR_line_MHz": 94.1}, "Ir2": {"Vzz_1e21_V_per_m2": 7.46, "asymmetry": 0.97, "Vzz_axis": "along b", "isotope": "191Ir", "quadrupole_coupling_size_MHz": 147, "highest_NQR_line_MHz": 84.3}, "Ir3": {"Vzz_1e21_V_per_m2": -20.4, "asymmetry": 0.27, "Vzz_axis": "at 74° to its shortest bond (to La)", "isotope": "191Ir", "quadrupole_coupling_size_MHz": 402, "highest_NQR_line_MHz": 203}, "Ni": {"Vzz_1e21_V_per_m2": -3.77, "asymmetry": 0.27, "isotope": "61Ni", "quadrupole_coupling_size_MHz": 14.8, "highest_NQR_line_MHz": 7.48}}}, "structure": {"cell": {"a": 12.123, "b": 4.204, "c": 12.14, "beta": 110.58}, "sites": [["La", "2e", 0.0566, 0.25, 0.4022], ["La", "2e", 0.1002, 0.25, 0.9406], ["La", "2e", 0.3983, 0.25, 0.5541], ["La", "2e", 0.5693, 0.25, 0.9037], ["La", "2e", 0.7264, 0.25, 0.2413], ["La", "2e", 0.7624, 0.25, 0.7295], ["Ir", "2e", 0.0643, 0.25, 0.1703], ["Ir", "2e", 0.3385, 0.25, 0.9216], ["Ir", "2e", 0.7877, 0.25, 0.4944], ["Ni", "2e", 0.4466, 0.25, 0.3143]], "relaxed_in": "r²SCAN", "starting_structure": "a guess, made by putting other elements into a known structure and scaling its cell"}, "ground_state": {"method": "r²SCAN", "program": "our DFT code", "energy_above_hull_meV_per_atom": 41, "magnetic_order": "none"}, "notes_on_the_results": {"notes": ["By Löwdin's projections in our DFT code, Ir1's d orbitals hold 8.16 electrons, and dxy + dx²−y² − (dxz + dyz)/2 − dz² is −0.03, with z along the axis of Vzz; Ir2's d orbitals hold 8.12 electrons, and dxy + dx²−y² − (dxz + dyz)/2 − dz² is +0.01, with z along the axis of Vzz; Ir3's d orbitals hold 8.12 electrons, and dxy + dx²−y² − (dxz + dyz)/2 − dz² is −0.01, with z along the axis of Vzz. These counts move charge from anions to cations, so they compare only between sites with like neighbours, and to about 0.03 electron. A positive imbalance makes Vzz more positive, but uneven p orbitals, which aren't counted, often outweigh it.", "The gradient at Ir1, Ir2 and Ir3 is less sure than the known error says.", "The gradient at Ni is less sure than the known error says. In our repeats of gradients over 0.3 × 10²¹ V/m² that passed our other checks, our DFT code's and VASP's sizes differed by over a quarter at 17 of 48 sites of Ni, against 4% of the sites of most other elements.", "At La1, La2, La3, La4, La5, La6 and Ni, a coarser mesh of k-points may change the gradient by up to a quarter, or by 0.04 × 10²¹ V/m² where it is small.", "Where the asymmetry is near 1, Vzz's sign and axis say little."]}, "run_times": {"this_property": ["Our DFT code, r²SCAN single point with electric field gradients (20 atoms, 360 k-points): 82 s on 16 vCPUs (Intel Xeon).", "Our DFT code, r²SCAN single point with electric field gradients on a coarser k-mesh as a check (20 atoms, 144 k-points): 4.7 min on 4 vCPUs (Intel Xeon).", "Our DFT code, r²SCAN single point (20 atoms, 144 k-points): 82 s on 16 vCPUs (Intel Xeon).", "Together these used 62 vCPU-minutes."]}}